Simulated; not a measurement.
{"formula": "CsSrTiF6", "space_group": "Imma", "property": "Bader charges", "method": {"name": "r²SCAN+U (U = 1.4 eV on Ti), with Bader's analysis of the density", "program": "our DFT code", "known_error": "In our tests on over 100 crystals, our DFT code's and VASP's mean charges of an element differed by 0.01 e in the median, and by about 0.3 e at most, in perchlorates, where our DFT code's match a calculation with all the electrons."}, "notes": ["Sites are numbered by element in the order of the structure's list, and are given only where an element's atoms differ by 0.05 e or more.", "A Bader charge is not an oxidation state: in a salt it's usually smaller, and in an alloy it also counts how the atoms share the space.", "Our own script averages the atoms' charges, and gives any maximum of the density on a bond between two like atoms of a non-metal or metalloid to those atoms.", "The remaining notes are on the crystal's structure and ground state.", "In our tests on five chlorides and bromides, the gap in r²SCAN with a U was up to 1.5 eV too narrow. We have tested no fluoride, whose gap may be several eV too narrow.", "r²SCAN+U can choose the wrong magnetic order, or give one to a crystal that really has none.", "A U can give moments to a compound with one d electron that really has none, as it does the metal SrVO₃, and VO₂, whose ions really pair."], "caution": "The crystal's structure or ground state is in some doubt; see the notes after the results.", "values": {"mean_charges_e": {"Cs": 0.94, "Sr": 1.73, "Ti": 2.19, "F": -0.81}, "charges_of_unlike_sites_e": {"F1": -0.81, "F2": -0.86, "F3": -0.8}, "mean_basin_volumes_Å3": {"Cs": 36.7, "Sr": 17.0, "Ti": 8.2, "F": 16.5}}, "structure": {"cell": {"a": 7.641, "b": 8.117, "c": 10.451}, "sites": [["Cs", "4e", 0, 0.25, 0.5996], ["Sr", "4a", 0, 0, 0], ["Ti", "4c", 0.25, 0.25, 0.25], ["F", "4e", 0, 0.25, 0.1837], ["F", "4e", 0, 0.25, 0.8855], ["F", "16j", 0.2244, 0.0762, 0.3776]], "relaxed_in": "r²SCAN+U (U = 1.4 eV on Ti)", "starting_structure": "a calculated one from the Alexandria database"}, "ground_state": {"method": "r²SCAN+U", "program": "our DFT code", "energy_above_hull_meV_per_atom": 41, "magnetic_order": "ferromagnetic", "kind_of_order_is_decided_in_this_method": false}, "notes_on_the_results": {"notes": ["The remaining notes are on the crystal's structure and ground state.", "The crystal's relaxation moved far from the starting structure.", "The magnetic order is undecided, since the lowest states are too close to rank with confidence."]}, "run_times": {"this_property": ["Our DFT code, r²SCAN+U single point with Bader charges (18 atoms, 128 k-points, spin-polarised): 40 s on 16 vCPUs (Intel Xeon)."]}}